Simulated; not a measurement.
{"formula": "LuHfH4", "space_group": "P4/mmm", "property": "electric field gradients and quadrupole couplings", "method": {"name": "r²SCAN", "program": "dft", "known_error": "In our tests on 74 crystals, 83 quadrupole couplings of various elements lay typically 10% from the measured ones, and within 25% four times in five, though small ones can be far off."}, "notes": ["The gradients are for atoms at rest. Vzz is the tensor's principal value of largest size. A coupling is the size of eQVzz/h, for the isotope's tabulated quadrupole moment Q (Stone, IAEA, INDC(NDS)-0833, 2021).", "Spin–orbit coupling is left out, which can move the gradients at and beside Lu and Hf. In our tests it moved some heavy elements' by next to nothing, and Bi's in Bi₂Se₃ by over half.", "Our tests had no ²H."], "caution": "Some of these results are doubtful; see the notes after them.", "values": {"sites": {"Lu": {"Vzz_1e21_V_per_m2": -1.27, "asymmetry": 0.0, "isotope": "175Lu", "quadrupole_coupling_size_MHz": 107, "highest_NQR_line_MHz": 22.9}, "Hf": {"Vzz_1e21_V_per_m2": 0.08, "asymmetry": 0.0, "isotope": "177Hf", "quadrupole_coupling_size_MHz": 6.35, "highest_NQR_line_MHz": 1.36}, "H": {"Vzz_1e21_V_per_m2": -0.15, "asymmetry": 0.94, "Vzz_axis": "at right angles to c", "isotope": "2H", "quadrupole_coupling_size_MHz": 0.01, "highest_NQR_line_MHz": 0.01}}}, "structure": {"cell": {"a": 3.386, "c": 4.913}, "sites": [["Lu", "1a", 0, 0, 0], ["Hf", "1d", 0.5, 0.5, 0.5], ["H", "4i", 0, 0.5, 0.2666]], "relaxed_in": "r²SCAN", "starting_structure": "a calculated one, made by putting other elements into a structure from the Materials Project or the Crystallography Open Database and relaxing it with the learned potential PET-OMat"}, "ground_state": {"method": "r²SCAN", "program": "dft", "energy_above_hull_meV_per_atom": 0, "magnetic_order": "none"}, "notes_on_the_results": {"notes": ["At Lu and Hf, a coarser mesh of k-points may change the gradient by up to a quarter, or by 0.04 × 10²¹ V/m² where it is small.", "Where the asymmetry is near 1, Vzz's sign and axis say little."]}, "run_times": {"this_property": ["r²SCAN single point with electric field gradients (6 atoms, 6,936 k-points): 12 s on 16 vCPUs (Intel Xeon).", "r²SCAN single point with electric field gradients (6 atoms, 3,042 k-points): 10 s on 4 vCPUs (AMD EPYC).", "Together these used 3.9 vCPU-minutes."]}}